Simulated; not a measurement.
{"formula": "Li2CuO2", "space_group": "Immm", "property": "band gap and magnetic moments under pressure", "method": {"name": "r²SCAN, from cells of slightly less and more volume with the shape and atoms relaxed, at 0 K", "program": "our DFT code", "known_error": "In our tests of r²SCAN on nine mostly stiff crystals without moments, the gap's dE/d ln V was on average 1.0 eV from the measured one and its dE/dP 7 meV per GPa, though a soft crystal's error per GPa can be many times that, and those tests say nothing of a magnet's slopes."}, "notes": ["The remaining notes are on the crystal's structure and ground state.", "r²SCAN can choose the wrong magnetic order, or give one to a crystal that really has none."], "caution": "Some of these results are doubtful; see the notes after them.", "values": {"gap_slope_with_pressure_meV_per_GPa": 5.2, "gap_slope_with_log_volume_eV": -0.49, "least_direct_gap_slope_with_log_volume_eV": -0.29, "log_moment_slope_with_log_volume": 0.09, "hydrostatic_bulk_modulus_GPa": 95.2}, "structure": {"cell": {"a": 2.859, "b": 3.661, "c": 9.255}, "sites": [["Li", "4i", 0, 0, 0.289], ["Cu", "2a", 0, 0, 0], ["O", "4j", 0.5, 0, 0.1435]], "relaxed_in": "r²SCAN", "starting_structure": "a measured one from the Crystallography Open Database"}, "ground_state": {"method": "r²SCAN", "program": "our DFT code", "energy_above_hull_meV_per_atom": 0, "band_gap_eV": 1.31, "magnetic_order": "antiferromagnetic"}, "notes_on_the_results": {"notes": ["With 2% less and more volume (steps of 0.02 in ln V), and the shape and atoms relaxed, in the same magnetic order, the pressure changes by +2.00 and −1.81 GPa, which is a bulk modulus of 95.2 GPa. Each 1% of volume changes a by 0.20%, b by 0.55% and c by 0.25%.", "The r²SCAN gap changes by +10 meV when squeezed and by −10 meV when stretched, so dE/d ln V is −0.49 eV and dE/dP is 5.2 meV per GPa.", "The least direct gap changes by +6 meV when squeezed and by −6 meV when stretched, so its dE/d ln V is −0.29 eV and its dE/dP is 3.0 meV per GPa.", "The integral of the spin density's size, which is 0.22 μB per atom, changes by −0.17% when squeezed and by +0.17% when stretched, so d ln m/d ln V is 0.09.", "A slope of under 1 eV in the volume is within the method's error, so even its sign is unsure.", "The remaining notes are on the crystal's structure and ground state.", "An estimate puts this formula's other structure higher. It rests on a stored DFT result in VASP's r²SCAN+rVV10, shifted by a fit to the scale of our DFT code's r²SCAN. Only the shift depends on a structure that a learned potential relaxed.", "Without a U, the gap in r²SCAN of a compound with moments on an open d shell can be several times too narrow."]}, "run_times": {"this_property": ["Our DFT code, r²SCAN relaxation in a fixed cell, 6 runs (10 atoms, 378 k-points, spin-polarised): from 7 s (2 steps) to 14 s (4 steps) on 16 vCPUs, summing to 58 s.", "Our DFT code, r²SCAN single point with band energies, 3 runs (10 atoms, 378 k-points, bands at 81 k-points, spin-polarised): 8 to 10 s each on 16 vCPUs (AMD EPYC), summing to 28 s.", "Together these used 23 vCPU-minutes."]}}